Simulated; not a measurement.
{"guest": "Ti", "face": "Al₃Sc(111)", "about": "Ti in place of Al, from the face inwards. That bears on whether it gathers at the face of a growing film of Al3Sc, or is buried in it. The face was cut from the crystal with a = 4.09 Å, with Al and Sc outermost.", "method": "Plane-wave PAW DFT in VASP 6.6.1, with its usual datasets at 450 eV. rev-vdW-DF2 made the structures, from the proposals of the learned potential PET-MAD. RPBE, BEEF-vdW and r²SCAN+rVV10 are single points on those, with all lengths scaled to each one's own lattice. The face is an ideal one, in a small cell with no other defect, and energies are electronic unless they say otherwise. The slab is Al54Sc18, 12.0 Å thick with its lowest 24 atoms held, in a cell of 0.87 nm² by 25.3 Å. Its k-mesh is 2×2 shifted for structures and 4×4 shifted for energies, which are extrapolated from a Gaussian smearing of 0.2 eV, and have a dipole correction. The slab's runs have no spin, and each state was tested for a magnet from one start in rev-vdW-DF2. Against rev-vdW-DF2's, lengths are +1.1% in RPBE, +0.1% in BEEF-vdW, -0.3% in r²SCAN+rVV10. The guest is counted from solid Ti, and the atom that it replaces from solid Al, which needn't be in equilibrium with this compound.", "search": "One Al atom was replaced in each of 3 of its planes. At each site, PET-MAD relaxed 32 starts up to 1.5 Å off the site, and DFT the lowest one or two that stayed within 2.4 Å of it and left the other atoms on theirs. Any structure in which whole planes of the film had slid was set aside, even if lower, since these values are for the unfaulted film. The guest may be lower between the atoms, on top of the face, or where a neighbour has filled the site, none of which is sought here, and nor is any barrier.", "known_errors": ["Our check against measurements, mostly quoted ones, had only lone atoms in pure metals, with no halogen and only two on a lattice site. It added the interstitials' zero-point energies. For the deepest H's energy against the enthalpy of solution in the bulk, in 14 cases (H), rev-vdW-DF2 was off by a mean 0.11 eV (24% of their mean size), and by 21% in the changes between them, which met our mark. The first figure is 42% in RPBE, 52% in BEEF-vdW and 23% in r²SCAN+rVV10. For the face's state against the deepest, beside the enthalpy of segregation, in 15 cases (C, S, Si and H), rev-vdW-DF2 was off by a mean 0.29 eV (23% of their mean size), and by 56% in the changes between them, which missed our mark. The first figure is 25% in RPBE, 25% in BEEF-vdW and 30% in r²SCAN+rVV10. Those on a lattice site were off by 0.70 eV (50%) and 0.75 eV (79%), against measurements that we had marked beforehand as weak.", "In random samples, the differences between a case's states and tops moved by a mean 0.01 eV (1% of their mean size) and at most 0.10 eV, in 174 cases, with two more k-points each way in rev-vdW-DF2. Lone atoms' formation energies then moved by a mean 0.01 eV (1% of their mean size) and at most 0.14 eV, in 171 cases. The Bader charges' grid wasn't tested.", "Our DFT code, a second code with its own datasets, differed on the energies between states and tops by a mean 0.02 eV (1% of their mean size) and at most 0.14 eV, in 122 cases, and in r²SCAN+rVV10 by a mean 0.02 eV (1% of their mean size) and at most 0.15 eV, in 122 cases. It didn't repeat the formation energies.", "On lattice sites, a larger slab moved those differences in rev-vdW-DF2 by a mean 0.11 eV (13% of their mean size) and at most 0.53 eV, in 18 cases, and the formation energies by a mean 0.09 eV (5% of their mean size) and at most 0.59 eV, in 20 cases.", "Between the atoms, a larger slab moved those differences in rev-vdW-DF2 by a mean 0.08 eV (4% of their mean size) and at most 0.37 eV, in 9 cases, and the formation energies by a mean 0.05 eV (4% of their mean size) and at most 0.20 eV, in 9 cases.", "With three times the starts, on the same potential, 1 of 119 states and 1 of 15 tops were new or over 0.05 eV lower."], "sites": [{"site_under_the_outermost_atoms_Å": 0.0, "the_guest_lies": "in the site", "formation_energy_eV": {"rev-vdW-DF2": 1.04, "RPBE": 0.94, "BEEF-vdW": 0.94, "r²SCAN+rVV10": 1.02, "range": "0.10 eV, 10% of their mean size", "signs": "agree"}, "energy_over_that_at_4.9_Å_eV": {"rev-vdW-DF2": 0.18, "RPBE": 0.14, "BEEF-vdW": 0.1, "r²SCAN+rVV10": 0.11, "range": "0.08 eV, 60% of their mean size", "signs": "agree"}, "in_rev-vdW-DF2": {"move_off_the_site_Å": 0.09, "height_over_the_clean_face's_outermost_atoms_Å": -0.06, "nearest_neighbours_Å": {"Al": [2.88, 2.88, 2.89, 2.89, 2.93, 2.93], "Sc": [2.9, 2.91, 3.0]}, "bader_charge_e": 0.53, "largest_move_of_a_film_atom_Å": 0.07, "it_and_its_neighbours_Å": "Ti 0.00 0.00 -0.06; Al 0.06 -2.88 -0.08; Al -2.53 -1.39 -0.08; Al 2.49 1.46 -0.06; Al 0.02 2.89 -0.06; Sc 2.53 -1.42 -0.22; Sc -2.50 1.48 -0.22; Al 1.65 0.06 -2.48; Al -0.77 1.46 -2.48; Sc -0.82 -1.41 -2.57"}}, {"site_under_the_outermost_atoms_Å": 2.5, "the_guest_lies": "in the site", "formation_energy_eV": {"rev-vdW-DF2": 0.78, "RPBE": 0.72, "BEEF-vdW": 0.75, "r²SCAN+rVV10": 0.81, "range": "0.09 eV, 12% of their mean size", "signs": "agree"}, "energy_over_that_at_4.9_Å_eV": {"rev-vdW-DF2": -0.08, "RPBE": -0.07, "BEEF-vdW": -0.09, "r²SCAN+rVV10": -0.1, "range": "0.03 eV, of values near zero", "signs": "agree"}, "in_rev-vdW-DF2": {"move_off_the_site_Å": 0.06, "height_over_the_clean_face's_outermost_atoms_Å": -2.45, "nearest_neighbours_Å": {"Al": [2.83, 2.83, 2.88, 2.88, 2.89, 2.89, 2.93, 2.93], "Sc": [2.89, 2.94, 2.94, 3.0]}, "bader_charge_e": 0.57, "largest_move_of_a_film_atom_Å": 0.11, "it_and_its_neighbours_Å": "Ti 0.00 0.00 -2.45; Al 0.01 -2.83 -2.54; Al -2.46 -1.40 -2.54; Al -1.67 0.00 -0.11; Al 0.84 -1.45 -0.11; Sc 0.86 1.50 -0.14; Al 2.50 1.45 -2.50; Al 0.00 2.89 -2.50; Al 1.65 0.03 -4.87; Al -0.79 1.44 -4.87; Sc 2.55 -1.44 -2.58; Sc -2.53 1.49 -2.58; Sc -0.83 -1.44 -4.95"}}, {"site_under_the_outermost_atoms_Å": 4.9, "the_guest_lies": "in the site", "formation_energy_eV": {"rev-vdW-DF2": 0.86, "RPBE": 0.8, "BEEF-vdW": 0.84, "r²SCAN+rVV10": 0.91, "range": "0.11 eV, 13% of their mean size", "signs": "agree"}, "in_rev-vdW-DF2": {"move_off_the_site_Å": 0.03, "height_over_the_clean_face's_outermost_atoms_Å": -4.89, "nearest_neighbours_Å": {"Al": [2.83, 2.83, 2.87, 2.87, 2.87, 2.87, 2.88, 2.88], "Sc": [2.93, 2.95, 2.95, 2.97]}, "bader_charge_e": 0.58, "largest_move_of_a_film_atom_Å": 0.1, "it_and_its_neighbours_Å": "Ti 0.00 0.00 -4.89; Al 0.00 2.83 -4.91; Al 2.45 1.42 -4.91; Al -0.01 -2.87 -4.92; Al -2.48 -1.44 -4.92; Al -0.82 1.41 -7.25; Al 1.63 0.00 -7.25; Al 0.84 -1.45 -2.55; Al -1.67 0.00 -2.55; Sc 0.84 1.45 -2.49; Sc 2.54 -1.49 -4.91; Sc -2.56 1.46 -4.91; Sc -0.85 -1.48 -7.32"}}], "doubts": ["Some of these results are doubtful; see the notes after them."], "notes_on_the_results": {"doubts": ["The state at 0.0 Å wasn't fully relaxed, and has a force of 0.08 eV/Å.", "The state at 0.0 Å is 0.04 eV lower with spin in rev-vdW-DF2, with a moment of 1.7 μB. Every method's energy includes that gain, and the structure wasn't relaxed with it."]}, "run_times": ["rev-vdW-DF2 single points on a crystal at several volumes in VASP, 3 runs (1 to 4 atoms): 364 to 539 s each on 16 vCPUs (AMD EPYC).", "RPBE single points on a crystal at several volumes in VASP, 3 runs (1 to 4 atoms): 19 to 63 s each on 16 vCPUs (AMD EPYC).", "BEEF-vdW single points on a crystal at several volumes in VASP, 3 runs (1 to 4 atoms): 347 to 542 s each on 16 vCPUs (AMD EPYC).", "r²SCAN+rVV10 single points on a crystal at several volumes in VASP, 3 runs (1 to 4 atoms): 100 to 170 s each on 16 vCPUs (AMD EPYC).", "a search with the learned potential PET-MAD, 4 runs (72 atoms): 63 to 75 s each on 16 vCPUs (AMD EPYC).", "rev-vdW-DF2 relaxation of a slab in VASP, with the learned potential PET-MAD choosing the steps, 5 runs (72 atoms): 397 to 1,081 s each on 16 vCPUs (AMD EPYC).", "rev-vdW-DF2 single point on a slab in VASP, with Bader's charges by critic2, 4 runs (72 atoms): 544 to 1,114 s each on 16 vCPUs (AMD EPYC).", "RPBE, BEEF-vdW and r²SCAN+rVV10 single points on a slab in VASP, 4 runs (72 atoms): 2,812 to 10,373 s each on 16 vCPUs (AMD EPYC, Intel Xeon).", "rev-vdW-DF2 test for spin in VASP, 4 runs (72 atoms): 769 to 4,518 s each on 16 vCPUs (AMD EPYC, Intel Xeon)."]}